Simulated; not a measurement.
{"formula": "SrEuI4", "space_group": "P2/m", "property": "relaxed structure and formation energy", "method": {"name": "r²SCAN+rVV10", "program": "our DFT code", "known_error": "On layered crystals in our tests, it missed measured formation enthalpies by 0.08 eV per atom and volumes by 1.9% on average. Its competing phases and elements may have used any of our builds. Put on one zero, their energies agreed within 0.13 meV per atom in nine of ten, but about one magnetic run in fifty ended in another state."}, "notes": ["A learned potential took the relaxation's first steps, and DFT finished it. No distortion of lower symmetry was looked for, except any that an order of spins or orbitals brings, so the crystal may be unstable against one.", "The values with spin–orbit coupling rest on a further run, with no atom moved and the spins started along c. All the others leave it out. In our tests on six compounds, our DFT code and VASP differed by 0.01 eV per atom on average in the coupling's effect on the formation energy.", "The hull is built from a list of measured and predicted phases of these elements, in the same method. Most of those were relaxed by a learned potential and then loosely by DFT, which in a few left the potential's cell as it was.", "A label such as I1 counts that element's sites, in the structure's order.", "r²SCAN can make the volume of a compound of divalent Eu 5% too small.", "With spin–orbit coupling a gap in r²SCAN+rVV10 is usually too narrow, so it needn't be nearer the real one than the gap without.", "r²SCAN+rVV10 can choose the wrong magnetic order, or give one to a crystal that really has none."], "caution": "Some of these results are doubtful; see the notes after them.", "values": {"formation_energy_eV_per_atom": -1.886, "energy_above_hull_meV_per_atom": 14, "cohesive_energy_eV_per_atom": 3.58, "band_gap_eV": 1.17, "gap_is_direct": true, "least_direct_gap_eV": 1.17, "density_g_per_cm3": 4.64, "volume_Å3_per_atom": 44.61, "magnetic_order": "ferromagnetic", "kind_of_order_is_decided_in_this_method": false, "net_moment_μB_per_formula_unit": 7.0, "formation_energy_with_spin_orbit_eV_per_atom": -1.865, "band_gap_with_spin_orbit_eV": 0.88, "dimensions_of_bonding": 2, "is_polar": false, "nearest_neighbours_Å": {"Eu–I": 3.24, "Sr–I": 3.27}, "neighbours": {"Sr": "6 I (4 at 3.27 and 2 at 3.28 Å) [SrI₆ octahedron]", "Eu": "6 I (2 at 3.24 and 4 at 3.25 Å) [EuI₆ octahedron]", "I1": "2 Eu at 3.25 Å and 1 Sr at 3.28 Å", "I2": "1 Eu at 3.24 Å and 2 Sr at 3.27 Å"}, "lowest_mixture_of_other_formulas": [{"formula": "EuI2", "space_group": "Pnma", "share_of_atoms": 0.5, "formation_energy_eV_per_atom": -1.856, "structure_is_from": "the Materials Project"}, {"formula": "SrI2", "space_group": "Pnma", "share_of_atoms": 0.5, "formation_energy_eV_per_atom": -1.944, "structure_is_from": "the Materials Project"}], "energy_above_that_mixture_meV_per_atom": 14}, "structure": {"cell": {"a": 7.477, "b": 4.708, "c": 8.162, "beta": 111.32}, "sites": [["Sr", "1a", 0, 0, 0], ["Eu", "1f", 0, 0.5, 0.5], ["I", "2m", 0.2582, 0, 0.7497], ["I", "2n", 0.2592, 0.5, 0.2561]], "relaxed_in": "r²SCAN+rVV10", "before_relaxation": {"source": "a calculated one from the Alexandria database", "space_group": "P2/m", "cell": {"a": 8.114, "b": 4.79, "c": 8.304, "beta": 110.26}, "sites": [["Sr", "1a", 0, 0, 0], ["Eu", "1f", 0, 0.5, 0.5], ["I", "2m", 0.2349, 0, 0.7428], ["I", "2n", 0.236, 0.5, 0.2498]]}}, "notes_on_the_results": {"notes": ["Through its 6 I, Sr shares edges with 2 Sr and 4 Eu. Through its 6 I, Eu shares edges with 4 Sr and 2 Eu.", "The strongest bonds, judged by their lengths, form layers, and the shortest contact between those is I–I at 4.29 Å.", "The formation energy is relative to fcc Sr (ferromagnetic in r²SCAN+rVV10, unlike the real metal; the moments lower that metal by about 8 meV per Sr atom), distorted bcc Eu (antiferromagnetic in r²SCAN+rVV10) and solid I₂.", "The magnetic order is undecided, since the lowest states are too close to rank with confidence.", "The gap depends on the order: in r²SCAN+rVV10 and on the same k-points, another state, with opposed spins and no net moment, has a gap that is 0.10 eV wider.", "The band gap is direct, at Γ. Both edges of the gap belong to the majority spin. r²SCAN puts europium's filled 4f states too high, so the real gap may be much wider than r²SCAN's."]}, "run_times": {"relaxation_and_ground_state": ["The learned potential PET-OMat, first guess at the structure, which DFT may not use (6 atoms): 7 s on 4 vCPUs (AMD EPYC).", "Our DFT code, r²SCAN+rVV10 single point, 17 runs (spin-polarised): from 10 s (6 atoms, 32 k-points, light settings) to 23 s (12 atoms, 18 k-points, light settings) on 4 vCPUs, summing to 4.0 min.", "Our DFT code, r²SCAN+rVV10 single point, 4 runs (spin-polarised, light settings): from 8 s (12 atoms, 3×3×3 k-mesh) to 16 s (12 atoms, 30 k-points) on 16 vCPUs (AMD EPYC), summing to 42 s.", "Our DFT code, r²SCAN+rVV10 relaxation, 6 runs (spin-polarised): from 8 s (6 atoms, 36 k-points, 2 steps) to 37 s (24 atoms, 40 k-points, 2 steps) on 16 vCPUs, summing to 1.9 min.", "Our DFT code, r²SCAN+rVV10 single point with band energies, 2 runs (6 atoms, 160 k-points, spin-polarised): 13 s (bands at 22 k-points) and 20 s (bands at 96 k-points) on 16 vCPUs (AMD EPYC).", "Our DFT code, r²SCAN+rVV10 single point with band energies (6 atoms, 24 k-points, bands at 14 k-points, spin-polarised): 34 s on 4 vCPUs (Intel Xeon).", "Our DFT code, r²SCAN+rVV10+SOC single point with band energies, 2 runs (6 atoms, 24 k-points): 13 s (bands at 14 k-points) and 13 s (with a search for the band edges over many further k-points) on 16 vCPUs (AMD EPYC).", "Together these used 77 vCPU-minutes."]}}